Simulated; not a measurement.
{"formula": "Mg2ZnN2", "space_group": "I4/mmm", "property": "point defect", "of": {"defect": "Li on Mg's site"}, "method": {"name": "r²SCAN supercell at one k-point, searched from several starting structures in PBEsol, corrected for its size, and set against HSE06's band edges", "program": "VASP 6.6.1, with our DFT code for the band edges and the permittivity, and pydefect 0.10.1 for the correction", "known_error": "Twenty-four acceptors' levels were 0.26 eV from measured ones on average, and mostly too deep; formation energies were 0.5 eV off for Schottky and Frenkel pairs, nearly all in halides, and a like calculation of neutral oxygen vacancies was 0.8 eV off."}, "notes": ["Charges from +1 to −1 were calculated, in a supercell of 65 atoms whose images lie 10.0 Å apart. There, at one mean-value k-point, away from Γ, VASP relaxed eleven defect structures with PBEsol, and then, with r²SCAN, the best at each charge that the defect held. A relaxation stops, often at its first step in the second functional, once it is predicted to gain under 4 meV more in the first or 8 meV in the second, and that gain is counted. One that runs out of steps may have up to 50 meV left. The size correction (after Kumagai and Oba) uses a static permittivity of 11.7 to 12.7 by axis.", "Only the nearest neighbours are listed, so longer bonds may be left out."], "caution": "Some of these results are doubtful; see the notes after them.", "values": {"host_band_gap_eV": 1.33, "stable_charges": [0, -1], "transition_levels": [{"charges": "0/-1", "above_valence_band_eV": 0.08, "below_conduction_band_eV": 1.25, "kind": "shallow acceptor"}], "formation_energy_with_fermi_level_at_valence_band_top_eV": {"0": 2.01, "-1": 2.09}, "formation_energy_with_fermi_level_in_mid_gap_eV": 1.43, "growth_for_these_energies": {"chemical_potentials_from_elements_at_0_K_eV": {"Li": -0.93, "Mg": -1.33}, "in_equilibrium_with": ["the phases into which the crystal would decompose, in its place", "elemental Zn", "solid Mg₃N₂ from the Materials Project", "solid Mg₅Zn₄N₆ from our own calculations", "solid LiZn₁₃ from the Materials Project"]}}, "structure": {"cell": {"a": 3.128, "c": 12.132}, "sites": [["Mg", "4e", 0, 0, 0.3277], ["Zn", "2a", 0, 0, 0], ["N", "4e", 0, 0, 0.1504]], "relaxed_in": "r²SCAN", "starting_structure": "a calculated one, made by putting other elements into a structure from the Materials Project or the Crystallography Open Database and relaxing it with the learned potential PET-OMat"}, "ground_state": {"method": "r²SCAN", "program": "our DFT code", "energy_above_hull_meV_per_atom": 62, "magnetic_order": "none"}, "notes_on_the_results": {"notes": ["Aligned by the mean electrostatic potential, HSE06's valence-band top lies 0.57 eV below r²SCAN's, and its conduction-band bottom 0.01 eV above r²SCAN's, whose gap is 0.75 eV with the supercell's settings. Unless it is said below, a deep level stays put while those edges move, so its depth changes by that edge's shift.", "The level (0/−1) is shallow: no deeper state of its hole was found by a search that began in PBEsol, and a hydrogen-like model with a calculated band mass of 0.86 free-electron masses binds it by roughly 0.077 eV.", "At a charge of −1, it has 5 N at 2.18 to 2.32 Å, where Mg had 5 N at 2.15 to 2.23 Å.", "By these energies the crystal can't form from N₂ at 1000 K and 1 bar (−1.03 eV for N), so, of the growths that its competing phases allow, the one that needs the least of that gas is taken, whether or not it is the best. These energies put the crystal 45 meV per atom above its competing phases of other formulas, so it is taken as level with them, which narrows the chemical potentials' range or fixes them.", "With the Fermi level at the valence-band top, the formation energy is 3.21 eV at a charge of +1. By these runs that charge is never stable, and in a larger cell the defect may not keep it.", "The remaining notes are on the crystal's structure and ground state.", "The crystal lies 62 meV per atom above another structure of this formula, one from our own calculations in space group I4/mmm too but with its atoms arranged differently.", "At its size, the gap in r²SCAN is typically 20 to 40% too narrow, by our tests, and can be under half the real one."]}, "run_times": {"this_property": ["Our DFT code, r²SCAN single point (5 atoms, 144 k-points): 3 s on 4 vCPUs (Intel Xeon Platinum 8488C).", "Our DFT code, HSE06 single point with band energies (5 atoms, 243 k-points, bands at 2 k-points): 17 s on 16 vCPUs (Intel Xeon).", "Our DFT code, r²SCAN single point with band energies (5 atoms, 486 k-points, bands at 4 k-points): 3 s on 4 vCPUs (Intel Xeon 6975P-C).", "Our DFT code, r²SCAN DFPT Γ-point phonons, permittivity and Born charges with their ground state (5 atoms, 400 k-points, further k-points of its own for the field's response): 14 s on 16 vCPUs (AMD EPYC).", "pydefect, finite-size charge corrections, 11 runs: 1 to 3 s each on 4 vCPUs, summing to 22 s.", "Its runs, timed or not, include those on the perfect crystal, and any on an element, but not those behind its hull of competing phases."]}}